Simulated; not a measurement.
{"formula": "BaMg2Bi2", "space_group": "P-3m1", "property": "point defect", "of": {"defect": "La on Ba's site"}, "method": {"name": "HSE06 supercell at one k-point, with the atoms held where r²SCAN+rVV10 left them after a search in PBEsol, and corrected for its size", "program": "VASP 6.6.1, with our DFT code for the band gap and the permittivities, and pydefect 0.10.1 for the correction", "known_error": "Twenty donors' levels were 0.13 eV from measured ones on average, but the eight deeper than 0.1 eV were 0.3 off and the worst 1.2."}, "notes": ["Charges from +1 to −1 were calculated, in a supercell of 50 atoms whose images lie 11.8 Å apart. There, at one mean-value k-point, away from Γ, VASP relaxed eight defect structures with PBEsol, and then, with r²SCAN+rVV10, the best at each charge that the defect held. A relaxation stops, often at its first step in the second functional, once it is predicted to gain under 4 meV more in the first or 8 meV in the second, and that gain is counted. One that runs out of steps may have up to 50 meV left. The size correction (after Kumagai and Oba) uses a static permittivity of 15.5 to 17.2 by axis.", "Only the nearest neighbours are listed, so longer bonds may be left out.", "A shallow level's depth isn't the hybrid's own, since the model takes its mass and permittivity from the study in r²SCAN.", "The remaining notes are on the crystal's structure and ground state.", "The ground state's two gaps alone don't show whether spin–orbit coupling has inverted the bands.", "Without spin–orbit coupling, the gap in r²SCAN+rVV10 of a compound of Pb, Bi or Po can be far wider than the real one, as it is in PbTe and Bi₂Te₃.", "With spin–orbit coupling a gap in r²SCAN+rVV10 is usually too narrow, unless the bands are inverted, so it needn't be nearer the real one than the gap without."], "caution": "Some of these results are doubtful; see the notes after them.", "structure": {"cell": {"a": 4.864, "c": 8.247}, "sites": [["Ba", "1a", 0, 0, 0], ["Mg", "2d", "1/3", "2/3", 0.3778], ["Bi", "2d", "1/3", "2/3", 0.7357]], "relaxed_in": "r²SCAN+rVV10", "starting_structure": "a measured one from the Crystallography Open Database"}, "values": {"host_band_gap_eV": 1.12, "stable_charges": [1, 0], "transition_levels": [{"charges": "+1/0", "above_valence_band_eV": 1.12, "below_conduction_band_eV": 0.0, "kind": "shallow donor"}]}, "ground_state": {"method": "r²SCAN+rVV10", "program": "our DFT code", "energy_above_hull_meV_per_atom": 0, "magnetic_order": "none"}, "notes_on_the_results": {"notes": ["VASP then ran HSE06 on two of the defect's structures and on the perfect cell, with the atoms held. Those are the states that were stable in r²SCAN or might become so, and the hybrid hasn't tested any other charge. The valence-band top is the perfect cell's highest level, moved by r²SCAN's step from its k-point to the true top, and the gap of 1.1 eV is HSE06's by our DFT code. These values leave out spin–orbit coupling, which narrows the ground state's gap by 0.59 eV.", "As the Fermi level rises through the gap, the defect's charge goes from +1 to 0. (+1/0) is shallow: no deeper state of its electron was found, and a hydrogen-like model with a calculated band mass of 0.1 free-electron masses binds it by under 0.01 eV. No negative state was found to be stable in the gap.", "Counting from the valence-band top, the study from r²SCAN+rVV10's energies, in the same gap, has (+1/0) shallow, under 0.01 eV from the conduction-band bottom by a hydrogen-like model.", "At a charge of +1, it has 6 Bi at 3.42 Å and 6 Mg at 4.19 Å, where Ba had 6 Bi at 3.56 Å and 6 Mg at 4.19 Å.", "Where La has a partly filled d or f shell, its levels are less sure, since its structures and spins are r²SCAN's, and a hybrid too can misplace such a shell. At a charge of −1 the extra electrons spread widely from each of the search's usual starting structures that settled in PBEsol, whose conduction band lies too low. So four distorted starting structures were relaxed again at a k-point where that band lies 0.18 eV higher. None gave a settled structure with those electrons localised in the gap. A DX centre isn't ruled out."]}, "run_times": {"this_property": ["Our DFT code, r²SCAN single point, 2 runs (5 atoms): 4 s (75 k-points) and 6 s (288 k-points) on 4 vCPUs (AMD EPYC).", "Our DFT code, r²SCAN single point with band energies, 4 runs (5 atoms): from 5 s (75 k-points, bands at 12 k-points) to 8 s (75 k-points, bands at 68 k-points) on 4 vCPUs (AMD EPYC), summing to 26 s.", "Our DFT code, HSE06 single point with band energies (5 atoms, 144 k-points, bands at 2 k-points): 38 s on 16 vCPUs (AMD EPYC).", "Our DFT code, r²SCAN DFPT Γ-point phonons, permittivity and Born charges with their ground state (5 atoms, 196 k-points, 847-point k-mesh for the density and further k-points of its own for the field's response): 57 s on 16 vCPUs (AMD EPYC).", "pydefect, finite-size charge corrections, 8 runs: 2 s each on 4 vCPUs, summing to 16 s.", "Its runs, timed or not, include those on the perfect crystal, and the semilocal search for the defect's structures."]}}